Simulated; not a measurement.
{"material": "rutile TiO₂, as a (101) film strained 50% of the way to the lattice of MoO₂", "wanted": "its permittivity, soft modes and gap, as a capacitor's dielectric", "series": ["rutile TiO₂, as a (hkl) film strained 50% of the way to the lattice of MoO₂: the film's plane changes", "rutile TiO₂, as a (101) film strained 50% of the way to the lattice of an electrode: the electrode changes", "rutile TiO₂, as a (101) film strained towards the lattice of MoO₂: the share of the misfit changes"], "method": "Plane-wave PAW DFT in VASP 6.6.1 (a patched build, r10), at 0 K and without spin, in a neutral periodic cell, Ti₈O₁₆. It has a cutoff of 600 eV, mostly the GW potentials, a correction for Pulay stress, and 16 k-points, moved a quarter of a step off Γ. The learned potential PET-MAD searched for distortions from 33 shaken starts, and PBEsol relaxed its lowest minimum. As that was polar, PBEsol also relaxed three starts with rutile's vibration at (½, ½, ¼) in place of the polar shift, and went on from one that ended lower. Each functional relaxed the atoms and the lattice itself, and went on downhill wherever a vibration at Γ was unstable, alone or with a strain, whose stiffness was taken from the learned potential. So only distortions with this cell's period were tried. The film is a bulk cell with no surfaces, which can stretch and shear out of its plane. Its strain is counted from the stress-free cell's lattice in the same functional, made tetragonal at its own volume, and is positive in tension. The electrode gives only its lattice, which is relaxed in that functional without spin, in a cell that lets its Mo atoms pair. The misfit is between the two crystals' lattices, each averaged to its ideal phase's symmetry. Force constants are by central differences: along all 69 directions in PBEsol, and along the soft and polar ones (14 in r²SCAN+rVV10 and 18 in the LDA) in the others, with PBEsol's between the rest. Optical permittivities and Born charges are by perturbation theory, which VASP doesn't have for meta-GGAs. So each permittivity that is labelled r²SCAN+rVV10 has that functional's structure and forces, but PBEsol's optical part and Born charges on that structure. For fields of 1 MV/cm, the atoms are relaxed at fixed strain under the field's forces on their zero-field Born charges, with the symmetry that the field leaves. Gaps are on a finer mesh through Γ. A hybrid's is for the r²SCAN+rVV10 structure, as PBEsol's gap there plus the hybrid's change from it on a coarse mesh. The dielectric-dependent hybrid is PBE0 with its share of exact exchange set to 1 over PBEsol's mean optical permittivity there.", "definitions": "Permittivities are relative and at fixed strain, for one domain with classical ions at 0 K, and have no part from moving walls, hopping defects or carriers. a, b and c are the conventional axes of the ideal rutile structure, as this cell deforms them. Where it shears them, values along a, b and c are along the three perpendicular directions that lie nearest to them. A mean is a third of the trace. A numerical range is for every force constant being 0.1 eV/Å² stiffer or softer, and a permittivity is given as over a value where a direction that carries a dipole is too flat to resolve. The permittivity between two fields is the change in electric displacement over the change in field, each applied to the relaxed cell. An axis's soft mode is the lowest transverse vibration that gives at least a tenth of the ions' permittivity along it, or else the one that gives most. Where several give about a tenth, a slight change in the forces can change which that is. Even with no strain, a film's plane can split equal vibrations, and so their share. A negative frequency is an imaginary one. A polar distortion is one that allows a polarisation which the ions on their ideal sites wouldn't, and may be only a dopant's off-centring. Shifts are from the nearest ideal sites, less the anions' mean shift. Their polarisation has no part from the electrons, and includes that of the atoms that move around a dopant or vacancy, which isn't ferroelectricity. Space groups hold within 0.012 Å, and coordinations are Hoppe's effective ones. A cell's framework is the bonds of the cations on Ti's sites, up to 1.3 times each one's mean length. The cell counts as its phase while it keeps most of the ideal framework's bonds, gains few others, and keeps roughly its shape, so it may be tilted, distorted, or rebuilt around a dopant.", "known_errors": ["Against measurements, where the first method is judged by marks that were set beforehand. In these checks alone, a cell with any polar distortion counts as having a 1/ε of 0, since none of the measured crystals is ferroelectric.", "1/ε of rutile, anatase, SnO₂ and GeO₂ at room temperature, in r²SCAN+rVV10, PBEsol and the LDA: 7 values are off by a mean 27%, 31% and 21%, or with signs −23%, −31% and −19% (mark 20%). That misses.", "1/ε of rutile, titanates and BaZrO₃ under 50 K, in r²SCAN+rVV10, PBEsol and the LDA: 6 values are off by a mean 32%, 49% and 31%, or with signs −27%, −49% and −2.7% (mark 20%). That misses.", "1/ε between undoped oxides or their axes, in r²SCAN+rVV10, PBEsol and the LDA: 20 changes are off by 23%, 24% and 26% of their mean size (mark 50%); the sign is right in 20, 20 and 20 of 20 (mark 80%). That passes. Scored again afterwards, with each polar cell's own permittivity: 20 changes are off by 24%, 26% and 26% of their mean size; the sign is right in 20, 19 and 20 of 20.", "Anatase's soft mode under strain, with no measurement on strained rutile, in r²SCAN+rVV10, PBEsol and the LDA: 3 changes are off by 113%, 121% and 62% of their mean size (mark 50%); the sign is right in 3, 3 and 3 of 3 (mark 100%). That misses.", "SrTiO₃'s permittivity between ±1 MV/cm at room temperature, from a fit that is probably extrapolated, and which of two directions in rutile a field lowers more, in r²SCAN+rVV10, PBEsol and the LDA: 1 value is off by 39%, 54% and 17%, or with signs 39%, 54% and 17% (mark 30%); the sign is right in 1, 1 and 1 of 1 (mark 100%). That misses.", "Undoped oxides' soft modes at room temperature, in r²SCAN+rVV10, PBEsol and the LDA: 11 values are off by a mean 17%, 27% and 15%, or with signs −14%, −27% and −9% (mark 15%). That misses.", "Lattice constants from rutile to RuO₂, IrO₂ and SnO₂, in r²SCAN+rVV10, PBEsol and the LDA: 6 changes are off by 10%, 17% and 16% of their mean size (mark 20%); the sign is right in 6, 6 and 6 of 6 (mark 100%). That passes.", "Undoped oxides' lattice constants at room temperature, in r²SCAN+rVV10, PBEsol and the LDA: 12 values are off by a mean 0.2%, 0.3% and 1.2%, or with signs −0.2%, −0.3% and −1.2% (mark 0.5%). That passes.", "Undoped oxides' optical permittivity, which for the first method is PBEsol's on its structure, in r²SCAN+rVV10, PBEsol and the LDA: 7 values are off by a mean 15%, 16% and 15%, or with signs 15%, 16% and 15% (mark 10%). That misses.", "Undoped oxides' gaps, mostly optical ones, in HSE06, the dielectric-dependent hybrid, r²SCAN+rVV10, PBEsol and the LDA: 18 values are off by a mean 8%, 6%, 29%, 42% and 40%, or with signs −2.6%, 3.0%, −29%, −42% and −40% (mark 10%); 11 changes are off by 38%, 20%, 38%, 48% and 43% of their mean size (mark 50%); the sign is right in 10, 11, 10, 9 and 10 of 11 (mark 80%). That passes.", "Undoped rutile TiO₂ is much too soft here. Its permittivity in r²SCAN+rVV10 is about 270 along a and 440 along c, against a measured 90 and 167 at room temperature, and 115 and 251 at 4 K (Samara and Peercy). So it probably turns polar too readily with strain or dopants. In PBEsol even the stress-free crystal distorts, by its vibration at (½, ½, ¼), which the real one doesn't.", "A ferroelectric cell's permittivity is that of one frozen domain. So a dopant or strain that makes it more polar can lower it here, and yet raise it at room temperature, by bringing the Curie point nearer. No such permittivity has a check against measurements.", "A finer k-mesh moved a soft mode's force constant by up to 0.1 eV/Å² in rutile, anatase and SrTiO₃, which is about 3% of a permittivity of 100, and 30% of one of 1,000. Equivalent axes can differ by as much. Four cases were repeated whole on finer meshes, which moved their gaps by under 1%.", "In the first 63 repeats in Quantum ESPRESSO, with other potentials, PBEsol's 1/ε differed by a median 3%. Soft crystals differed more: KTaO₃'s permittivity was about 330 here and 2,500 there, and BaO's 109 and 75.", "The learned potential slightly favours polar forms. Of the first 135 cells that were searched again from another seed, two ended lower, by 1 and 4 meV per formula unit. "], "doubts": ["Some of these results are doubtful; see the notes after them."], "static_permittivity_normal_to_the_film": {"r²SCAN+rVV10": 242, "PBEsol": 289, "LDA": 354}, "static_permittivity_along_a_b_c": {"r²SCAN+rVV10": [165, 197, 372], "PBEsol": [147, 168, 443], "LDA": [234, 284, 630]}, "mean_static_permittivity": {"r²SCAN+rVV10": 245, "PBEsol": 253, "LDA": 384}, "principal_static_permittivities": {"r²SCAN+rVV10": [140, 197, 397], "PBEsol": [129, 168, 461], "LDA": [166, 284, 700]}, "optical_permittivity_along_a_b_c": {"PBEsol on the r²SCAN+rVV10 structure": [6.88, 7.05, 8.71], "PBEsol": [6.75, 6.91, 8.61], "LDA": [7.06, 7.24, 8.88]}, "normal to the film": {"static_permittivity's_numerical_range": {"r²SCAN+rVV10": [227, 259], "PBEsol": [266, 321], "LDA": [320, 398]}, "permittivity_between_fields_of_±1_MV_per_cm": {"r²SCAN+rVV10": 348, "PBEsol": 430, "LDA": 321}, "polarisation_gained_in_each_field_uC_per_cm2": {"r²SCAN+rVV10": [30.5, 30.9], "PBEsol": [37.58, 38.41], "LDA": [28.14, 28.5]}, "energy_stored_in_each_field_J_per_cm3": {"r²SCAN+rVV10": [17.48, 17.38], "PBEsol": [16.53, 16.49], "LDA": [10.91, 10.93]}}, "soft_mode_along_a_b_c_per_cm": {"r²SCAN+rVV10": [95, 83, 95], "PBEsol": [92, 103, 92], "LDA": [79, 80, 79]}, "its_share_of_the_ions'_permittivity": {"r²SCAN+rVV10": [0.25, 0.15, 0.29], "PBEsol": [0.35, 0.39, 0.77], "LDA": [0.52, 0.37, 0.86]}, "the_cell's_lowest_and_highest_optical_vibration_per_cm": {"PBEsol": [20, 774]}, "gap_eV": {"r²SCAN+rVV10": 2.29, "PBEsol": 1.96, "LDA": 1.9, "HSE06": 3.47, "dielectric-dependent hybrid": 3.13}, "dielectric-dependent_hybrid's_share_of_exact_exchange": 0.133, "space_group": {"r²SCAN+rVV10": "P1, barely polar", "PBEsol": "P1, barely polar", "LDA": "P1, barely polar"}, "a_b_c_A": {"r²SCAN+rVV10": [4.601, 4.716, 2.937], "PBEsol": [4.611, 4.719, 2.926], "LDA": [4.564, 4.683, 2.904]}, "angles_deg": {"r²SCAN+rVV10": [90.0, 91.4, 90.0], "PBEsol": [90.0, 91.3, 90.0], "LDA": [90.0, 91.6, 90.0]}, "volume_per_formula_unit_A3": {"r²SCAN+rVV10": 31.85, "PBEsol": 31.83, "LDA": 31.02}, "mean_polar_shift_of_Ti_along_a_b_c_A": {"r²SCAN+rVV10": [0.001, 0.0, 0.0], "PBEsol": [0.001, -0.001, 0.001], "LDA": [0.0, 0.0, 0.0]}, "polarisation_of_the_ions'_shifts_by_formal_charges_uC_per_cm2": {"r²SCAN+rVV10": 0.2, "PBEsol": 0.2, "LDA": 0.1}, "as_a_film": {"normal_along_a_b_c": [0.54, 0.0, 0.84], "electrode's_a_c_A": {"r²SCAN+rVV10": [4.848, 2.781], "PBEsol": [4.846, 2.773], "LDA": [4.814, 2.758]}, "strain_of_a_c_that_sets_the_plane_percent": {"r²SCAN+rVV10": [2.88, -2.88], "PBEsol": [2.75, -2.82], "LDA": [2.89, -2.76]}, "mean_stress_in_the_plane_GPa": {"r²SCAN+rVV10": 6.6, "PBEsol": 5.6, "LDA": 7.1}, "energy_over_the_stress-free_cell_meV_per_formula_unit": {"r²SCAN+rVV10": 28.8, "PBEsol": 22.9, "LDA": 30.2}}, "what_explains_them_in_r²SCAN+rVV10": {"by_element": {"Ti": {"mean_bond_A": 1.959, "shortest_bond_A": 1.886, "coordination": 5.8, "largest_shift_A": 0.11, "mean_PBEsol_born_charge_along_a_b_c_e": [5.76, 5.97, 7.58]}, "O": {"largest_shift_A": 0.04, "mean_PBEsol_born_charge_along_a_b_c_e": [-2.88, -2.99, -3.79]}}, "framework's_bonds": {"ideal": 48, "lost": 0, "new": 0}, "valence_edge": {"over_the_mean_potential_at_the_oxygen_cores_eV": 122.7, "elements'_shares": {"O": 0.95, "Ti": 0.05}}, "conduction_edge": {"over_the_mean_potential_at_the_oxygen_cores_eV": 124.99, "elements'_shares": {"Ti": 0.96}}}, "changes": {"from": "rutile TiO₂, as a (101) film at 0% biaxial strain", "1000 over the static permittivity normal to the film": {"r²SCAN+rVV10": 1.5, "PBEsol": 2.1, "LDA": -0.6, "methods_agree_on_the_sign": "no"}, "1000 over the mean static permittivity": {"r²SCAN+rVV10": 1.0, "PBEsol": 1.9, "LDA": -1.5, "methods_agree_on_the_sign": "no"}, "the permittivity between fields of ±1 MV/cm normal to the film": {"r²SCAN+rVV10": 75.0, "PBEsol": 64.0, "LDA": 83.0, "methods_agree_on_the_sign": "yes"}, "the gap, in eV": {"r²SCAN+rVV10": 0.08, "PBEsol": 0.09, "LDA": 0.06, "HSE06": 0.07, "dielectric-dependent hybrid": 0.13, "methods_agree_on_the_sign": "yes"}}, "r²SCAN+rVV10_structure": {"cell_A": [[4.6, 4.716, 0.069], [4.6, -4.716, 0.069], [-4.369, 0.0, -5.938]], "fractional_positions": {"Ti": "0.3696 0.8901 0.7494; 0.1389 0.6332 0.2504; 0.8800 0.3597 0.7499; 0.2430 0.2637 0.5000; 0.6114 0.1171 0.2501; 0.9844 0.9955 0.0003; 0.7568 0.7358 0.4993; 0.5158 0.5050 0.0002", "O": "0.3717 0.1815 0.7519; 0.3788 0.5683 0.7481; 0.0563 0.7467 0.5020; 0.4437 0.7541 0.4984; 0.1282 0.3186 0.2477; 0.1211 0.9309 0.2514; 0.1932 0.5034 0.9976; 0.8792 0.0688 0.7487; 0.8708 0.6820 0.7525; 0.5566 0.2457 0.5022; 0.9441 0.2539 0.4985; 0.6216 0.4312 0.2518; 0.3067 0.9960 0.0020; 0.6933 0.0038 0.9982; 0.6287 0.8185 0.2482; 0.8061 0.4964 0.0013"}}, "notes_on_the_results": {"doubts": ["In PBEsol a field of 1 MV/cm seems to switch the cell to another polarisation or form, which may even lie slightly lower, so the permittivity between the fields includes that jump, and may not be reversible.", "In r²SCAN+rVV10 and the LDA a vibration is so flat that the space group, and the directions of any tilts or polarisation, aren't settled."]}, "run_times": ["a search with the learned potential PET-MAD, 3 runs (12 to 24 atoms): 35 to 75 s each on 16 vCPUs (AMD EPYC).", "PBEsol relaxation in VASP, 13 runs (12 to 24 atoms): 153 to 1,206 s each on 16 vCPUs (AMD EPYC, Intel Xeon).", "PBEsol forces on displaced atoms in VASP, 22 runs (24 atoms): 512 to 1,437 s each on 16 vCPUs (AMD EPYC, Intel Xeon).", "r²SCAN+rVV10 relaxation in VASP, 3 runs (12 to 24 atoms): 631 to 1,492 s each on 16 vCPUs (AMD EPYC, Intel Xeon).", "PBEsol permittivity and Born charges by perturbation theory in VASP, 3 runs (24 atoms): 892 to 1,226 s each on 16 vCPUs (AMD EPYC, Intel Xeon).", "r²SCAN+rVV10 forces on displaced atoms in VASP, 10 runs (24 atoms): 465 to 1,189 s each on 16 vCPUs (AMD EPYC, Intel Xeon).", "r²SCAN+rVV10 relaxation under constant forces in VASP, 8 runs (24 atoms): 976 to 2,135 s each on 16 vCPUs (AMD EPYC, Intel Xeon).", "r²SCAN+rVV10 levels on a fine mesh in VASP (24 atoms): 793 s on 16 vCPUs (AMD EPYC).", "PBEsol relaxation under constant forces in VASP, 2 runs (24 atoms): 779 to 1,056 s each on 16 vCPUs (AMD EPYC, Intel Xeon).", "PBEsol levels on a fine mesh in VASP, 3 runs (24 atoms): 149 to 295 s each on 16 vCPUs (AMD EPYC, Intel Xeon).", "LDA relaxation in VASP, 3 runs (12 to 24 atoms): 377 to 877 s each on 16 vCPUs (AMD EPYC, Intel Xeon).", "LDA forces on displaced atoms in VASP, 5 runs (24 atoms): 286 to 805 s each on 16 vCPUs (AMD EPYC, Intel Xeon).", "LDA permittivity and Born charges by perturbation theory in VASP (24 atoms): 1,018 s on 16 vCPUs (Intel Xeon).", "LDA relaxation under constant forces in VASP, 2 runs (24 atoms): 899 to 1,236 s each on 16 vCPUs (AMD EPYC).", "LDA levels on a fine mesh in VASP (24 atoms): 163 s on 16 vCPUs (Intel Xeon).", "HSE06 single point in VASP, 2 runs (24 atoms): 587 to 667 s each on 32 vCPUs (AMD EPYC).", "dielectric-dependent hybrid single point in VASP (24 atoms): 638 s on 32 vCPUs (AMD EPYC)."]}